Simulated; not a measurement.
{"formula": "MgHgCd2Se4", "space_group": "I-42m", "property": "point defect", "of": {"defect": "F on Se's site"}, "method": {"name": "r²SCAN+rVV10 supercell at one k-point, searched from several starting structures in PBEsol, corrected for its size, and set against HSE06's band edges", "program": "VASP 6.6.1, with our DFT code for the band edges and the permittivity, and pydefect 0.10.1 for the correction", "known_error": "Twenty donors' levels were 0.15 eV from measured ones on average, but the seven deeper than 0.1 eV were 0.4 off and the worst 1.4; formation energies were 0.5 eV off for Schottky and Frenkel pairs, nearly all in halides, and a like calculation of neutral oxygen vacancies was 0.8 eV off."}, "notes": ["Charges from +1 to −3 were calculated, in a supercell of 48 atoms whose images lie 11.3 Å apart. There, at one k-point, VASP relaxed 20 defect structures with PBEsol, and then, with r²SCAN+rVV10, the best at each charge that the defect held. A relaxation stops, often at its first step in the second functional, once it is predicted to gain under 4 meV more in the first or 8 meV in the second, and that gain is counted. One that runs out of steps may have up to 50 meV left. The size correction (after Kumagai and Oba) uses a static permittivity of 10.7 to 11.7 by axis.", "F₂ is taken as no richer than at 1000 K and 1 bar, and all else is at 0 K.", "Only the nearest neighbours are listed, so longer bonds may be left out.", "The remaining notes are on the crystal's structure and ground state.", "Without spin–orbit coupling, a narrow gap in r²SCAN+rVV10 of a compound of Sb, Te, Hg or Tl can be too wide as well as too narrow.", "With spin–orbit coupling a gap in r²SCAN+rVV10 is usually too narrow, so it needn't be nearer the real one than the gap without."], "caution": "Some of these results are doubtful; see the notes after them.", "values": {"host_band_gap_eV": 1.61, "stable_charges": [1, -1], "transition_levels": [{"charges": "+1/-1", "above_valence_band_eV": 1.37, "below_conduction_band_eV": 0.24}], "formation_energy_with_fermi_level_at_valence_band_top_eV": {"+1": 0.87, "-1": 3.61}, "formation_energy_with_fermi_level_in_mid_gap_eV": 1.67, "growth_for_these_energies": {"favours_the_defect": "most", "chemical_potentials_from_elements_at_0_K_eV": {"F": -4.59, "Se": -0.51}, "in_equilibrium_with": ["the phases into which the crystal would decompose, in its place", "elemental Hg", "solid CdSe from the Materials Project", "solid MgF₂ from the Materials Project"]}}, "structure": {"cell": {"a": 6.058, "c": 12.169}, "sites": [["Mg", "2a", 0, 0, 0], ["Hg", "2b", 0, 0, 0.5], ["Cd", "4d", 0, 0.5, 0.25], ["Se", "8i", 0.2423, 0.2423, 0.1232]], "relaxed_in": "r²SCAN+rVV10", "starting_structure": "a calculated one from the Alexandria database"}, "ground_state": {"method": "r²SCAN+rVV10", "program": "our DFT code", "energy_above_hull_meV_per_atom": 18, "magnetic_order": "none"}, "notes_on_the_results": {"notes": ["Aligned by the mean electrostatic potential, HSE06's valence-band top lies 0.28 eV below r²SCAN+rVV10's, and its conduction-band bottom 0.22 eV above r²SCAN+rVV10's, whose gap is 1.11 eV with the supercell's settings. These values leave out spin–orbit coupling, which narrows the ground state's gap by 0.10 eV. Unless it is said below, a deep level stays put while those edges move, so its depth changes by that edge's shift.", "The level (+1/−1) takes more than one electron at once (negative U), and there the charge 0 lies 0.22 eV higher by a hydrogen-like estimate.", "At a charge of +1, it has 1 Mg at 1.86 Å and 1 Cd at 2.31 Å, where Se had 1 Mg at 2.56 Å, 2 Cd at 2.64 Å and 1 Hg at 2.67 Å, and lies 0.7 Å off the site. At a charge of −1, it has 1 Mg at 1.85 Å and 1 Cd at 2.26 Å, where Se had 1 Mg at 2.56 Å, 2 Cd at 2.64 Å and 1 Hg at 2.67 Å, and lies 1.4 Å off the site, and one Hg atom has moved 1.2 Å towards the defect's site.", "These energies put the crystal 18 meV per atom above its competing phases, which is within the functional's error, so the chemical potentials are those at which those phases coexist.", "With the Fermi level at the valence-band top, the formation energy is 8.69 eV at a charge of −3. By these runs that charge is never stable, and in a larger cell the defect may not keep it."]}, "run_times": {"this_property": ["Our DFT code, r²SCAN single point, 2 runs (8 atoms): 10 s (75 k-points) and 16 s (200 k-points) on 4 vCPUs (Intel Xeon).", "Our DFT code, r²SCAN single point with band energies, 3 runs (8 atoms, 75 k-points): from 11 s (bands at 3 k-points) to 28 s (bands at 49 k-points) on 4 vCPUs (Intel Xeon), summing to 54 s.", "Our DFT code, HSE06 single point (8 atoms, 75 k-points): 32 s on 16 vCPUs (Intel Xeon).", "Our DFT code, r²SCAN DFPT Γ-point phonons, permittivity and Born charges with their ground state (8 atoms, 5×5×5 k-mesh, 10×10×10 k-mesh for the field's response in a reduced basis): 21 min on 16 vCPUs (Intel Xeon).", "pydefect, finite-size charge corrections, 20 runs: 2 to 3 s each on 4 vCPUs (AMD EPYC), summing to 46 s.", "Its runs, timed or not, include those on the perfect crystal, and any on an element, but not those behind its hull of competing phases."]}}